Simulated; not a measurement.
{"formula": "Mn5Ga3Ge2", "space_group": "Cmcm", "property": "orbital make-up of the electronic states", "method": {"name": "r²SCAN, with Löwdin's projections of the states", "program": "our DFT code", "known_error": "In our tests on 61 crystals, our DFT code and VASP agreed within 0.05 eV on a centre and 1 point on a share nine times in ten, but another choice of orbitals often changes a share by 10 to 60% of itself, and typically moves a centre by 0.1 eV, or by 0.3 for an early metal's d and 0.7 for a metal's p."}, "notes": ["Our DFT code projects the states on free atoms' orbitals, made orthogonal by Löwdin's method, and our own script averages over energy, so counts and shares are approximate.", "A shell's centre is the mean energy of the middle 80% of its filled states, over all its element's atoms, and its marks are the means around their 10% and 90% points. Its count includes its share of the bonds, so a formally empty shell has one too.", "Energies are from the Fermi level, and states are counted down to −12 eV, or −17 for Ga 4s, Ga 4p, Ge 4s and Ge 4p. A shell may have gaps between its marks, so its centre is a mean and needn't be a level. Weight in a distant band can pull a mark far out, and the centre too.", "Densities of states are of both spins, and are converged to about 5%, except beside narrow peaks and in dips. Those at the Fermi level are averaged over about 0.1 eV, so beside a steep edge they take in its tail.", "The rest of the states lies in shells that aren't named, such as most elements' outer s, or in no orbital, as between the atoms. Most metals' empty p shells aren't projected on, so their neighbours' counts and shares take in part of that weight.", "The remaining notes are on the crystal's structure and ground state.", "r²SCAN can give a metal moments that are too large, or that the real one lacks, and can choose the wrong order.", "r²SCAN's large moments on Mn made several metals' volumes over 5% too large in our tests."], "caution": "The crystal's structure or ground state is in some doubt; see the notes after the results.", "structure": {"cell": {"a": 4.117, "b": 12.739, "c": 11.651}, "sites": [["Mn", "4c", 0, 0.3408, 0.25], ["Mn", "8f", 0, 0.1576, 0.1346], ["Mn", "8f", 0, 0.4805, 0.6287], ["Ga", "4a", 0, 0, 0], ["Ga", "8f", 0, 0.3274, 0.0193], ["Ge", "4c", 0, 0.7086, 0.25], ["Ge", "4c", 0, 0.9658, 0.25]], "relaxed_in": "r²SCAN", "starting_structure": "a calculated one from the Open Quantum Materials Database"}, "values": {"filled_shells": {"Mn 3d": {"electrons_per_atom": 5.7, "centre_eV": -2.83, "lower_mark_eV": -4.7, "upper_mark_eV": -0.9}, "Ga 4s": {"electrons_per_atom": 1.2, "centre_eV": -6.74, "lower_mark_eV": -9.6, "upper_mark_eV": -2.6}, "Ga 4p": {"electrons_per_atom": 2.3, "centre_eV": -3.64, "lower_mark_eV": -8.5, "upper_mark_eV": -0.8}, "Ge 4s": {"electrons_per_atom": 1.5, "centre_eV": -9.22, "lower_mark_eV": -11.1, "upper_mark_eV": -3.8}, "Ge 4p": {"electrons_per_atom": 3.1, "centre_eV": -3.76, "lower_mark_eV": -6.7, "upper_mark_eV": -1.2}}, "states_at_the_fermi_level_per_eV_per_atom": 0.63, "mean_states_per_eV_per_atom_in_ranges_from_the_fermi_level": {"−1.5 to 0 eV": 0.53, "−0.3 to 0 eV": 0.52, "0 to 0.3 eV": 0.63, "0 to 1.5 eV": 0.65}, "shares_at_the_fermi_level_percent": {"Mn 3d": 68, "Ga 4p": 14, "Ge 4p": 8, "Ga 4s": 2, "Ge 4s": 1, "the rest": 7}, "states_at_the_fermi_level_per_eV_per_atom_of_its_element": {"Mn 3d": 0.85, "Ga 4s": 0.046, "Ga 4p": 0.29, "Ge 4s": 0.044, "Ge 4p": 0.25}}, "ground_state": {"method": "r²SCAN", "program": "our DFT code", "energy_above_hull_meV_per_atom": 86, "magnetic_order": "antiferromagnetic", "kind_of_order_is_decided_in_this_method": false}, "notes_on_the_results": {"notes": ["Within 1.5 eV of the Fermi level the density of states, per eV and atom and averaged over about 0.1 eV, is highest (0.80) at +1.45 eV. Within 1.5 eV of the Fermi level it is lowest (0.35) at −0.35 eV.", "The remaining notes are on the crystal's structure and ground state.", "The magnetic order is undecided, since the lowest states are too close to rank with confidence."]}, "run_times": {"this_property": ["Our DFT code, r²SCAN single point with density of states (40 atoms, 81 k-points, 576-point k-mesh for the density of states, spin-polarised): 6.2 min on 16 vCPUs (AMD EPYC)."]}}